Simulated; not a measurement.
{"formula": "Ag2TeO4", "space_group": "C2/c", "property": "surface energy and band edges", "of": {"face": "(0 0 1)", "termination": "half a plane of Ag, with O at 0.34 Å beneath it as cut"}, "method": {"name": "r²SCAN on a slab, with HSE06 for the band edges that are marked so", "program": "dft", "known_error": "In our tests on ten faces, ionisation energies were on average 0.4 eV off in HSE06 and 0.8 in r²SCAN, and up to 1.1 and 1.7 too low (MgO), and seven faces' affinities 0.3 and 0.4 eV off on average, and up to 0.9 and 1.2; the surface energy is untested."}, "notes": ["The cut leaves half of one plane on each side, and a face that ends in a whole plane can have very different values.", "The cut breaks 16.7 Ag–O (2.15 to 2.63 Å) bonds per nm², besides 4.8 Ag–O (2.89 to 2.93 Å) contacts, for the two new faces together.", "The slab is bare and stoichiometric. A learned potential (PET-OMat) chose its cut and starting positions, from which r²SCAN relaxed it, with its middle held. A reconstruction may have been missed.", "The values leave out spin–orbit coupling.", "The remaining notes are on the crystal's structure and ground state.", "r²SCAN puts Cu's and Ag's filled d levels too high, so such a compound's gap is typically 0.8 to 1.5 eV too narrow, and can close."], "caution": "Some of these results are doubtful; see the notes after them.", "structure": {"cell": {"a": 8.994, "b": 9.294, "c": 13.72, "beta": 90.92}, "sites": [["Ag", "4e", 0, 0.0404, 0.25], ["Ag", "4e", 0, 0.7194, 0.25], ["Ag", "8f", 0.1335, 0.3522, 0.5679], ["Ag", "8f", 0.1774, 0.4399, 0.3252], ["Te", "4a", 0, 0, 0], ["Te", "8f", 0.2064, 0.2932, 0.1042], ["O", "8f", 0.0423, 0.1548, 0.0961], ["O", "8f", 0.0842, 0.4396, 0.1504], ["O", "8f", 0.1213, 0.0756, 0.8927], ["O", "8f", 0.1604, 0.1125, 0.5469], ["O", "8f", 0.1645, 0.3454, 0.9665], ["O", "8f", 0.2363, 0.2862, 0.7749]], "relaxed_in": "r²SCAN", "starting_structure": "a calculated one from the Materials Project", "slab": {"atoms": 168, "thickness_A": 27.4, "surface_cell": {"a": 8.99, "b": 9.29, "gamma": 90.0}}}, "values": {"surface_energy_J_per_m2": 0.6, "ionisation_energy_eV": 5.89, "electron_affinity_eV": 5.62, "ionisation_energy_hse06_eV": 6.61, "electron_affinity_hse06_eV": 5.36, "gap_at_face_eV": 0.27, "tensile_surface_stress_averaged_over_directions_N_per_m": -0.1, "outer_atoms_move_out_from_slab_middle_A": {"Ag": -0.37}}, "ground_state": {"method": "r²SCAN", "program": "dft", "energy_above_hull_meV_per_atom": 0, "magnetic_order": "none"}, "notes_on_the_results": {"notes": ["Relaxing moves Ag atoms by up to 1.1 Å, so the values are of a face that has rearranged, and may no longer end as it was cut.", "The remaining notes are on the crystal's structure and ground state.", "The ground state's band edges weren't searched for again with spin–orbit coupling, so its gap with that may be too wide."]}, "run_times": {"this_property": ["The learned potential PET-OMat, first guess at the structure, which DFT may not use (42 atoms): 15 s on 4 vCPUs (AMD EPYC).", "The learned potential PET-OMat, screening and relaxations of candidate slabs, 4 runs: from 5.0 min (at most 128 atoms, 1 face) to 20 min (at most 128 atoms, 13 faces) on 16 vCPUs (Intel Xeon), summing to 36 min.", "r²SCAN relaxation in a fixed cell (168 atoms, 3 k-points, cell with vacuum, 8 steps): 8 s on one H100 GPU.", "r²SCAN relaxation in a fixed cell, 5 runs (cell with vacuum): from 2.0 min (126 atoms, 6 k-points, 7 steps) to 7.0 min (168 atoms, 9 k-points, 5 steps) on 16 vCPUs, summing to 22 min.", "r²SCAN relaxation in a fixed cell (210 atoms, 12 k-points, cell with vacuum, 11 steps): 11 min on 32 vCPUs (AMD EPYC).", "r²SCAN single point, 12 runs: from 19 s (84 atoms, 4 k-points, cell with vacuum) to 14 min (210 atoms, 24 k-points, cell with vacuum) on 16 vCPUs, summing to 55 min.", "r²SCAN single point (42 atoms, 104 k-points): 2.5 min on 4 vCPUs (Intel Xeon 6975P-C).", "r²SCAN single point with band energies, 5 runs: from 10 s (42 atoms, 30 k-points, bands at 1 k-point) to 14 min (210 atoms, 24 k-points, bands at 12 k-points, cell with vacuum) on 16 vCPUs, summing to 35 min.", "HSE06 single point with band energies (42 atoms, 30 k-points, bands at 1 k-point): 62 s on 32 vCPUs (AMD EPYC).", "HSE06 single point (84 atoms, 4 k-points, cell with vacuum): 3.0 min on 16 vCPUs (AMD EPYC).", "Together these used 47 vCPU-hours and 8 s of an H100.", "These runs were for 4 cuts of its faces together."]}}